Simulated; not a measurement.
{"material": "P6₃/mmc Nb₄AlC₃(0001) on P6₃/mmc Ta₃AlC₂(0001)", "family": "joints between two conductors", "design": {"substrate": "Ta3AlC2", "film": "Nb4AlC3", "fit": 1}, "method": "One abrupt interface between two stoichiometric slabs in vacuum, at 0 K, with the film strained to the substrate. Indices are on the axes of each space group's standard setting. Each crystal was relaxed beforehand in r²SCAN+rVV10 in VASP. The learned potential PET-MAD ranked its faces and endings, and with D3 chose the arrangement, and but for magnetic metals and some other magnets set the film's thinning and inner displacements and each slab's far face, which DFT holds as they are. r²SCAN+rVV10 in our DFT code (PAW, 480 eV, dipole correction) relaxed up to 6 Å on each side of the interface, and the same atoms of each slab alone, for up to three pairs of endings. The values are those of the pair with the highest work of separation less the cost of its two cuts, which is the potential's less what the bare slabs gain in DFT.", "check_against_measurements": {"summary": "The works were compared with published values for 30 pairs. The 6 pairs of solid elements, whose values rest on estimated surface energies, were 0.27 J/m² off (root mean square), but the 24 of a metal on a carbide, nitride or boride, mostly measured as liquid drops and then raised by 28% (the median by which the solid metals' calculated surface energies exceed their liquids' measured surface tensions), were 1.3 J/m² too high on average, and their differences hardly beat predicting none (1.15 against 1.26 J/m²). The work functions of 41 faces, nearly all of elements, were 0.31 eV off, and 0.11 eV too low on average. Works between other compounds, and the distance, are unchecked. About a fifth of the library was added after this comparison: most of its magnets, ordered alloys and semimetals, every crystal of over 24 atoms, and those with Pr, Nd or a noble gas.", "properties": {"work of separation": {"bar": "missed, with an error in a change of 1.18 J/m², against a bar of 0.45 and 1.44 for predicting no change", "least_change_taken_as_resolved": "1.45 J/m²"}, "contact potential": {"bar": "missed, with an error in a change of 0.41 eV, against a bar of 0.30 and 0.82 for predicting no change", "least_change_taken_as_resolved": "0.45 eV"}}}, "warnings": ["Nothing tests how far the two crystals would react in time, or whether this interface could be grown. Other faces, endings or oxygen contents can give very different values."], "substrate": {"formula": "Ta3AlC2", "space_group": "P6_3/mmc", "lattice_lengths_A": [3.081, 3.081, 19.154], "face": "(0001)", "cells_in_the_ending": 1, "outer_planes_before_relaxing": "Ta, C at 1.3 Å, Ta at 2.6 Å", "on_the_relaxed_bare_face": "each element's outermost atom lies at a depth of 0.0 Å for Ta, 1.2 Å for C and 7.3 Å for Al", "bare_work_function_eV": 5.09}, "film": {"formula": "Nb4AlC3", "space_group": "P6_3/mmc", "lattice_lengths_A": [3.135, 3.135, 24.262], "face": "(0001)", "cells_in_the_ending": 1, "outer_planes_before_relaxing": "Nb, C at 1.2 Å, Nb at 2.5 Å", "on_the_relaxed_bare_face": "each element's outermost atom lies at a depth of 0.0 Å for Nb, 1.1 Å for C and 9.9 Å for Al", "note": "The lattice lengths are the unstrained crystal's, and the bare levels the strained film's.", "bare_work_function_eV": 4.62}, "fit": "1 cell of Nb₄AlC₃(0001) on 1 of Ta₃AlC₂(0001), with [2-1-10] along [11-20], in 8.2 Å² and 20 atoms; the film is strained by −1.7% and −1.7% in the plane and +1.5% along its normal", "values": {"work_of_separation_J_per_m2": 5.92, "shortest_distance_across_A": 3.02, "contact_potential_eV": -0.47}, "standard_errors": {}, "definitions": {"work_of_separation_J_per_m2": "The energy to part the interface into two relaxed slabs, with the film still strained.", "shortest_distance_across_A": "The shortest distance between an atom of the substrate and one of the film.", "contact_potential_eV": "The film's work function less the substrate's, on the bare faces that join."}, "search": ["the learned potential PET-MAD, with D3's dispersion, relaxed 64 placings of 4 pairs of endings, and has a work of separation of 6.49 J/m² for this one", "Ta₃AlC₂ ends, before relaxing and in one cell of its face, in Ta, C at 1.3 Å, Ta at 2.6 Å", "Nb₄AlC₃ ends, before relaxing and in one cell of its face, in Nb, C at 1.2 Å, Nb at 2.5 Å"], "other_endings": ["in the same DFT with Nb₄AlC₃ ending in Al, Nb at 2.3 Å, which ranks 0.35 J/m² behind: contact potential −0.78 eV and work of separation 5.63 J/m², with a bare work function of 4.31 eV for Nb₄AlC₃ and Al–Ta nearest across (its joined cell's furthest atom, of Al, moved 0.05 Å)", "in the same DFT with Ta₃AlC₂ ending in Al, Ta at 2.2 Å, which ranks 0.79 J/m² behind: contact potential +0.42 eV and work of separation 5.18 J/m², with a bare work function of 4.20 eV for Ta₃AlC₂ and Nb–Al nearest across (its joined cell's furthest atom, of Nb, moved 0.03 Å)"], "bonding": "shortest distance across 3.02 Å (Nb–Ta, the film's atom first); contacts within 1.17 times their covalent radii and 0.7 Å of both atoms' shortest: Nb–Ta 36.5 per nm² at 3.02–3.06 Å", "structure": {"cell_A": [[3.081, 0.0, 0.0], [-1.541, 2.668, 0.0], [0.0, 0.0, 43.2]], "symbols": "Al Ta C Ta C Ta Al Ta C Ta C Ta Al Nb C Nb C Nb C Nb", "substrate_atoms": 12, "positions_from_the_learned_potential_A": [[1.54, 2.66, 6.95], [-0.0, 1.78, 9.15], [1.54, 0.89, 10.39], [0.0, 0.0, 11.7], [0.0, 1.78, 13.01], [1.54, 0.89, 14.28], [0.0, 0.0, 16.49], [1.54, 0.89, 18.7], [0.0, 1.78, 19.95], [-1.53, 2.67, 21.26], [1.54, 0.89, 22.57], [0.0, 1.78, 23.83], [1.55, 0.88, 36.25], [-1.53, 2.66, 34.01], [0.01, 1.77, 32.82], [1.55, 0.88, 31.5], [-1.53, 2.66, 30.16], [0.01, 1.77, 28.81], [1.55, 0.88, 27.47], [-1.53, 2.66, 26.26]], "relaxed_positions_A": [[1.54, 2.66, 6.95], [-0.0, 1.78, 9.15], [1.54, 0.89, 10.39], [0.0, 0.0, 11.7], [0.0, 1.78, 13.01], [1.54, 0.89, 14.28], [0.0, 0.0, 16.49], [1.54, 0.89, 18.7], [-0.01, 1.79, 19.96], [-1.55, 2.68, 21.28], [1.53, 0.9, 22.59], [-0.03, 1.8, 23.84], [1.56, 0.88, 36.28], [-1.53, 2.66, 34.05], [0.01, 1.77, 32.85], [1.55, 0.88, 31.53], [-1.53, 2.66, 30.2], [0.01, 1.77, 28.84], [1.55, 0.88, 27.52], [-1.53, 2.66, 26.32]], "largest_force_eV_per_A": 0.04}, "run_times": ["structure search with the learned potential PET-MAD and D3 (20 atoms): 76 s on 16 vCPUs (AMD EPYC).", "r²SCAN+rVV10 relaxation of a slab in our DFT code, 7 runs (8 to 20 atoms): 28 to 44 s each on 16 vCPUs (AMD EPYC, Intel Xeon).", "r²SCAN+rVV10 single point of a slab in our DFT code, 7 runs (8 to 20 atoms): 9 to 33 s each on 16 vCPUs (AMD EPYC, Intel Xeon)."]}